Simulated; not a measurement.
{"material": "HfRh on BAs(110)", "family": "metallic compounds on III–V and II–VI semiconductors", "design": {"semiconductor": "BAs", "face": "(110)", "contact": "HfRh"}, "name": "HfRh on BAs(110)", "semiconductor": "BAs", "semiconductor_face": "(110)", "contact": "HfRh", "contact_structure": "relaxed from COD 1522742", "contact_space_group": "Pm-3m", "spin": "none, so any magnetic order is left out", "terminating_element": null, "segregated_element": null, "method": "Periodic cells of alternating semiconductor and contact, each with two interfaces and its own orientation of the contact, which takes the strain. The learned potential PET-MAD chose each cell's endings and arrangement. Our DFT code then relaxed all but the semiconductor's middle in r²SCAN (PAW, 480 eV). A barrier joins r²SCAN's Fermi level to the bulk's HSE06 band edges through the electrostatic potential in that middle, with spin–orbit coupling in the valence edge. It and the interface energy are means of the cell's two interfaces. The interface energy is against the bulk semiconductor and the strained contact, whose strain energy is the learned potential's, at the chemical potentials given, which are in the middle of any range that is left free, and against the pure element for any added atoms. That with no reservoir has each cell at the potentials that favour it least, of those that the two crystals allow. A relaxation has settled once its forces are under 0.12 eV/Å and the next step promises under 0.03 eV, or once they are under 0.35 eV/Å and two steps have gained under 0.03 eV.", "check_against_measurements": {"summary": "This method failed its comparison with measurements on such contacts. Against 47 published barriers of cleanly laid contacts on III–V crystals, nearly all pure metals and two on an antimony-covered face, it was 0.30 eV off (root mean square), and 0.19 eV too low on average. The difference between two contacts on one crystal was 0.22 eV off, which is worse than the 0.17 eV of predicting none, though the difference between two semiconductors under one metal did beat that. These compounds, the ordered alloys and interface energies are unchecked. So these values are this method's, and aren't known to be a real contact's.", "properties": {}}, "notes": ["arsenic's chemical potential is against its layers as r²SCAN relaxed them, which lie much further apart than in grey arsenic", "every interface is clean and at 0 K; the search lets the outer 3 to 4 Å of each crystal mix, which for a reactive metal can take up most or all of the contact, as that may be only 11 Å thick", "the search is short and can miss the lowest arrangement, and the barriers have no image lowering or band bending", "the k-mesh is shifted to leave out the zone's centre, so states at a band's very edge aren't sampled; a negative barrier means that the Fermi level lies in the band, and its size is rough", "VASP supplied the band edges' small steps from the k-mesh to the true extrema, and the spin–orbit shift"], "caution": "Some of these results are doubtful; see the notes after them.", "electron_barrier_eV": 1.56, "hole_barrier_eV": 0.2, "hse06_band_gap_eV": 1.76, "interface_energy_J_per_m2": 0.44, "interface_energy_with_no_reservoir_J_per_m2": 0.87, "values_are": "means over the cells", "cells_without_a_result": 0, "barrier_standard_error_eV": 0.08, "barrier_standard_error_is": "from the 0.14 eV by which such a contact's cells usually scatter", "chemical_potentials_against_the_elements_eV": {"B": -0.1, "As": -0.1, "Hf": -0.87, "Rh": -0.87}, "cells": [{"contact_face": "(110)", "contact_strains_percent": [4.0, 4.0], "area_angstrom2": 32.4, "formula": "As28B24Hf14Rh14", "electron_barrier_eV": 1.67, "hole_barrier_eV": 0.09, "interface_energy_J_per_m2": 0.24, "k_mesh": [6, 6, 1], "largest_force_eV_per_angstrom": 0.115, "relaxation_settled": true, "thickest_mixed_layer_angstrom": 0.0, "contact_atoms": 28, "contact_atoms_over_3.6_angstrom_from_the_semiconductors": 20, "structure_from_the_learned_potential": {"lattice_angstrom": [[3.384, 4.786, 0.0], [-3.384, 4.786, 0.0], [-1.717, -2.386, 38.391]], "species": ["Rh", "Rh", "Hf", "Hf", "Rh", "Rh", "Hf", "Hf", "As", "As", "As", "As", "B", "B", "B", "B", "As", "As", "As", "As", "B", "B", "B", "As", "B", "As", "B", "As", "B", "As", "B", "As", "B", "As", "B", "As", "B", "As", "B", "As", "B", "As", "B", "As", "B", "As", "B", "As", "B", "As", "As", "As", "B", "B", "B", "B", "As", "As", "As", "As", "Hf", "Hf", "Rh", "Rh", "Hf", "Hf", "Rh", "Rh", "Rh", "Rh", "Hf", "Hf", "Rh", "Rh", "Hf", "Hf", "Rh", "Rh", "Hf", "Hf"], "cartesian_positions_angstrom": [[-1.688, 4.673, -15.712], [1.695, 4.674, -15.712], [0.007, 2.182, -15.651], [0.007, 6.968, -15.649], [-1.685, 2.549, -13.757], [1.697, 2.549, -13.757], [0.006, 4.543, -13.074], [0.006, 9.328, -13.074], [-1.692, 6.078, -11.718], [1.693, 6.078, -11.718], [0.004, 3.635, -10.252], [0.004, 8.421, -10.252], [1.696, 2.432, -10.053], [-1.688, 2.432, -10.053], [0.005, 4.794, -8.5], [0.005, 0.007, -8.5], [1.697, 5.983, -8.434], [-1.688, 5.983, -8.433], [0.004, 3.593, -6.789], [0.004, 8.38, -6.788], [-1.689, 2.393, -6.755], [1.696, 2.393, -6.755], [-3.383, 4.786, -5.083], [-1.69, 5.985, -5.071], [0.002, 4.785, -5.084], [1.694, 5.986, -5.072], [-1.692, 7.18, -3.384], [0.0, 8.376, -3.384], [-1.692, 2.393, -3.384], [0.0, 3.59, -3.384], [-3.384, 4.786, -1.692], [-1.692, 5.983, -1.692], [0.0, 4.786, -1.692], [1.692, 5.983, -1.692], [1.692, 2.393, 0.0], [0.0, 8.376, 0.0], [-1.692, 2.393, 0.0], [0.0, 3.59, 0.0], [-3.384, 4.786, 1.692], [-1.692, 5.983, 1.692], [0.0, 4.786, 1.692], [1.692, 5.983, 1.692], [-1.692, 7.18, 3.384], [0.0, 8.376, 3.384], [-1.692, 2.393, 3.384], [0.0, 3.59, 3.384], [-3.387, 4.785, 5.064], [-1.694, 5.985, 5.092], [-0.002, 4.785, 5.064], [1.691, 5.985, 5.092], [-0.005, 3.586, 6.741], [-0.004, 8.374, 6.741], [1.688, 2.397, 6.807], [-1.697, 2.396, 6.807], [-0.007, 4.821, 8.36], [-0.007, 0.035, 8.36], [-1.699, 6.026, 8.562], [1.685, 6.025, 8.562], [-0.008, 3.682, 10.024], [-0.008, 8.468, 10.024], [1.686, 6.933, 11.376], [-1.698, 6.934, 11.377], [-0.008, 4.938, 12.066], [-0.007, 0.151, 12.066], [1.682, 4.574, 13.956], [-1.702, 4.573, 13.958], [-0.014, 2.28, 14.015], [-0.014, 7.067, 14.015], [-0.015, 9.313, 16.199], [-0.012, 4.526, 16.199], [-1.708, 6.934, 16.129], [1.677, 6.933, 16.129], [-0.017, 6.877, 18.347], [-0.016, 2.09, 18.347], [-1.71, 4.52, 18.349], [1.675, 4.52, 18.351], [-0.019, 4.535, 20.499], [-0.015, 9.322, 20.499], [1.674, 6.94, 20.568], [-1.711, 6.94, 20.568]]}, "structure_relaxed_in_r2scan": {"lattice_angstrom": [[3.384, 4.786, 0.0], [-3.384, 4.786, 0.0], [-1.706, -2.386, 38.284]], "species": ["Rh", "Rh", "Hf", "Hf", "Rh", "Rh", "Hf", "Hf", "As", "As", "As", "As", "B", "B", "B", "B", "As", "As", "As", "As", "B", "B", "B", "As", "B", "As", "B", "As", "B", "As", "B", "As", "B", "As", "B", "As", "B", "As", "B", "As", "B", "As", "B", "As", "B", "As", "B", "As", "B", "As", "As", "As", "B", "B", "B", "B", "As", "As", "As", "As", "Hf", "Hf", "Rh", "Rh", "Hf", "Hf", "Rh", "Rh", "Rh", "Rh", "Hf", "Hf", "Rh", "Rh", "Hf", "Hf", "Rh", "Rh", "Hf", "Hf"], "cartesian_positions_angstrom": [[-1.69, 4.669, -15.702], [1.693, 4.669, -15.702], [0.004, 2.164, -15.609], [0.004, 6.95, -15.604], [-1.686, 2.59, -13.746], [1.694, 2.59, -13.746], [0.003, 4.489, -13.013], [0.003, 9.273, -13.013], [-1.69, 6.11, -11.721], [1.695, 6.11, -11.721], [0.003, 3.629, -10.211], [0.003, 8.415, -10.211], [1.695, 2.434, -10.038], [-1.689, 2.434, -10.038], [0.003, 4.791, -8.468], [0.003, 0.005, -8.469], [1.695, 5.978, -8.411], [-1.69, 5.977, -8.411], [0.002, 3.589, -6.771], [0.002, 8.376, -6.772], [-1.691, 2.395, -6.744], [1.694, 2.394, -6.744], [-3.383, 4.786, -5.076], [-1.691, 5.984, -5.066], [0.002, 4.786, -5.076], [1.694, 5.985, -5.066], [-1.692, 7.18, -3.384], [0.0, 8.376, -3.384], [-1.692, 2.393, -3.384], [0.0, 3.59, -3.384], [-3.384, 4.786, -1.692], [-1.692, 5.983, -1.692], [0.0, 4.786, -1.692], [1.692, 5.983, -1.692], [1.692, 2.393, 0.0], [0.0, 8.376, 0.0], [-1.692, 2.393, 0.0], [0.0, 3.59, 0.0], [-3.384, 4.786, 1.692], [-1.692, 5.983, 1.692], [0.0, 4.786, 1.692], [1.692, 5.983, 1.692], [-1.692, 7.18, 3.384], [0.0, 8.376, 3.384], [-1.692, 2.393, 3.384], [0.0, 3.59, 3.384], [-3.385, 4.787, 5.06], [-1.692, 5.982, 5.084], [-0.0, 4.787, 5.06], [1.692, 5.982, 5.084], [-0.004, 3.585, 6.73], [-0.003, 8.371, 6.73], [1.689, 2.398, 6.783], [-1.696, 2.398, 6.783], [-0.004, 4.828, 8.357], [-0.004, 0.041, 8.357], [-1.697, 6.023, 8.529], [1.688, 6.023, 8.529], [-0.005, 3.717, 10.042], [-0.005, 8.503, 10.042], [1.687, 6.879, 11.334], [-1.698, 6.88, 11.334], [-0.009, 4.98, 12.069], [-0.005, 0.194, 12.069], [1.684, 4.554, 13.93], [-1.7, 4.555, 13.935], [-0.01, 2.271, 14.03], [-0.01, 7.058, 14.03], [-0.019, 9.325, 16.18], [0.0, 4.538, 16.18], [-1.703, 6.943, 16.087], [1.682, 6.943, 16.088], [-0.014, 6.892, 18.307], [-0.01, 2.105, 18.307], [-1.703, 4.54, 18.301], [1.682, 4.54, 18.314], [-0.02, 4.552, 20.435], [-0.001, 9.338, 20.435], [1.68, 6.952, 20.525], [-1.704, 6.952, 20.526]]}}, {"contact_face": "(100)", "contact_strains_percent": [4.0, -1.9], "area_angstrom2": 64.8, "formula": "As56B54Hf31Rh24", "electron_barrier_eV": 1.53, "hole_barrier_eV": 0.23, "interface_energy_J_per_m2": 0.51, "rough_electron_barriers_at_the_semiconductors_upper_and_lower_faces_from_the_field_in_its_middle_eV": [1.72, 1.34], "k_mesh": [4, 4, 1], "largest_force_eV_per_angstrom": 0.076, "relaxation_settled": true, "thickest_mixed_layer_angstrom": 1.5, "contact_atoms": 55, "contact_atoms_over_3.6_angstrom_from_the_semiconductors": 34, "structure_from_the_learned_potential": {"lattice_angstrom": [[6.769, 0.0, 0.0], [0.0, 9.573, 0.0], [1.69, -2.366, 38.579]], "species": ["Hf", "Hf", "Hf", "Hf", "Hf", "Hf", "Rh", "Rh", "Rh", "Rh", "Rh", "Rh", "Hf", "Hf", "Hf", "Hf", "B", "B", "Hf", "Hf", "As", "B", "As", "As", "Hf", "As", "As", "As", "B", "As", "B", "B", "B", "As", "As", "B", "B", "As", "B", "As", "As", "B", "B", "As", "B", "As", "B", "As", "B", "As", "B", "As", "B", "As", "B", "As", "B", "As", "B", "As", "B", "As", "B", "As", "B", "As", "B", "As", "B", "As", "B", "As", "B", "As", "B", "As", "B", "As", "B", "As", "B", "As", "B", "As", "B", "As", "B", "As", "B", "As", "B", "As", "B", "As", "B", "As", "B", "As", "B", "B", "As", "As", "B", "B", "As", "As", "As", "As", "B", "B", "As", "As", "B", "B", "B", "B", "As", "B", "As", "B", "As", "As", "As", "As", "B", "B", "As", "As", "B", "Hf", "Hf", "Hf", "Hf", "Hf", "Hf", "Rh", "Rh", "Rh", "Rh", "Rh", "Rh", "Hf", "Hf", "Hf", "Hf", "Hf", "Hf", "Rh", "Rh", "Rh", "Rh", "Rh", "Rh", "Hf", "Hf", "Hf", "Hf", "Hf", "Hf", "Rh", "Rh", "Rh", "Rh", "Rh", "Rh"], "cartesian_positions_angstrom": [[1.676, 8.333, -15.367], [1.674, 5.113, -15.317], [5.045, 8.326, -15.375], [5.035, 5.098, -15.345], [5.049, 1.941, -15.276], [1.687, 1.943, -15.115], [6.643, 6.691, -13.875], [6.668, 3.525, -13.823], [6.679, 0.362, -13.822], [3.467, 0.354, -13.847], [3.474, 3.473, -13.736], [3.449, 6.658, -13.731], [1.648, 8.361, -12.334], [1.644, 4.991, -12.241], [5.088, 8.333, -12.164], [5.175, 5.085, -12.064], [6.736, 0.364, -11.596], [0.106, 6.645, -11.534], [5.052, 1.966, -11.438], [1.662, 1.945, -11.417], [3.342, 9.537, -10.577], [5.522, 6.871, -10.374], [3.342, 3.953, -10.353], [0.016, 3.721, -10.317], [3.124, 6.794, -10.263], [0.153, 8.45, -10.116], [5.092, 1.258, -8.554], [1.671, 1.29, -8.541], [0.02, 4.686, -8.466], [5.163, 5.994, -8.46], [3.384, 4.815, -8.446], [3.363, 0.079, -8.433], [0.011, 0.052, -8.358], [1.623, 5.962, -8.319], [3.378, 8.366, -6.814], [5.088, 2.381, -6.79], [1.686, 2.41, -6.79], [3.402, 3.581, -6.782], [5.098, 7.205, -6.765], [6.76, 3.565, -6.756], [6.778, 8.396, -6.727], [1.678, 7.182, -6.693], [0.001, 0.014, -5.059], [5.078, 5.983, -5.081], [-0.0, 4.786, -5.076], [5.072, 1.198, -5.09], [3.386, -0.006, -5.096], [1.695, 5.979, -5.043], [3.388, 4.784, -5.084], [1.7, 1.205, -5.092], [1.692, 2.393, -3.384], [0.0, 8.376, -3.384], [1.692, 7.18, -3.384], [0.0, 3.59, -3.384], [5.077, 2.393, -3.384], [3.384, 8.376, -3.384], [5.077, 7.18, -3.384], [3.384, 3.59, -3.384], [3.384, 4.786, -1.692], [1.692, 1.197, -1.692], [3.384, 0.0, -1.692], [1.692, 5.983, -1.692], [0.0, 4.786, -1.692], [5.077, 1.197, -1.692], [0.0, 0.0, -1.692], [5.077, 5.983, -1.692], [5.077, 7.18, 0.0], [3.384, 3.59, 0.0], [5.077, 2.393, 0.0], [3.384, 8.376, 0.0], [1.692, 7.18, 0.0], [0.0, 3.59, 0.0], [1.692, 2.393, 0.0], [0.0, 8.376, 0.0], [0.0, 0.0, 1.692], [5.077, 5.983, 1.692], [0.0, 4.786, 1.692], [5.077, 1.197, 1.692], [3.384, 0.0, 1.692], [1.692, 5.983, 1.692], [3.384, 4.786, 1.692], [1.692, 1.197, 1.692], [1.692, 2.393, 3.384], [0.0, 8.376, 3.384], [1.692, 7.18, 3.384], [0.0, 3.59, 3.384], [5.077, 2.393, 3.384], [3.384, 8.376, 3.384], [5.077, 7.18, 3.384], [3.384, 3.59, 3.384], [3.383, 4.782, 5.074], [1.691, 1.196, 5.08], [3.383, -0.002, 5.088], [1.691, 5.983, 5.068], [-0.002, 4.783, 5.074], [5.075, 1.196, 5.079], [-0.002, -0.002, 5.087], [5.075, 5.984, 5.069], [1.688, 7.185, 6.742], [5.074, 7.186, 6.743], [3.382, 3.58, 6.768], [6.766, 3.581, 6.77], [1.689, 2.38, 6.781], [5.074, 2.377, 6.781], [6.767, 8.382, 6.789], [3.38, 8.38, 6.789], [5.071, 6.004, 8.417], [1.688, 6.007, 8.418], [3.379, 4.811, 8.43], [6.765, 4.814, 8.432], [5.072, 1.167, 8.476], [1.687, 1.175, 8.481], [3.376, 9.557, 8.52], [6.767, 9.558, 8.52], [5.069, 7.234, 10.055], [1.685, 7.226, 10.065], [3.384, 3.578, 10.117], [5.073, 2.384, 10.116], [6.758, 3.582, 10.122], [1.685, 2.383, 10.138], [-0.004, 8.425, 10.295], [3.376, 8.425, 10.295], [1.681, 5.932, 11.636], [5.067, 5.981, 11.668], [3.376, 4.694, 11.82], [6.759, 4.699, 11.83], [5.072, 1.548, 12.021], [1.678, 1.499, 12.035], [5.071, 7.54, 13.138], [3.425, 9.262, 13.15], [6.715, 9.26, 13.149], [6.762, 2.938, 13.652], [3.375, 2.922, 13.648], [3.296, 6.013, 13.777], [0.076, 6.039, 13.787], [1.723, 7.978, 14.911], [5.019, 1.161, 15.32], [1.719, 1.307, 15.32], [5.028, 4.354, 15.388], [1.692, 4.309, 15.402], [5.02, 7.511, 15.385], [3.344, 9.157, 16.727], [0.004, 9.144, 16.663], [3.37, 2.75, 16.903], [6.737, 2.74, 16.863], [3.323, 5.986, 16.908], [-0.003, 5.967, 16.888], [1.604, 1.133, 18.482], [1.604, 7.57, 18.487], [1.613, 4.321, 18.531], [5.108, 1.128, 18.467], [5.099, 7.597, 18.435], [5.1, 4.388, 18.514], [6.741, 9.143, 20.062], [6.742, 5.966, 20.08], [6.734, 2.747, 20.089], [3.352, 9.144, 20.023], [3.349, 5.965, 20.03], [3.357, 2.75, 20.048], [1.736, 1.139, 21.636], [1.73, 7.598, 21.695], [1.72, 4.344, 21.638], [4.969, 1.131, 21.636], [4.98, 7.586, 21.59], [4.988, 4.349, 21.646]]}, "structure_relaxed_in_r2scan": {"lattice_angstrom": [[6.769, 0.0, 0.0], [0.0, 9.573, 0.0], [1.797, -2.303, 38.682]], "species": ["Hf", "Hf", "Hf", "Hf", "Hf", "Hf", "Rh", "Rh", "Rh", "Rh", "Rh", "Rh", "Hf", "Hf", "Hf", "Hf", "B", "B", "Hf", "Hf", "As", "B", "As", "As", "Hf", "As", "As", "As", "B", "As", "B", "B", "B", "As", "As", "B", "B", "As", "B", "As", "As", "B", "B", "As", "B", "As", "B", "As", "B", "As", "B", "As", "B", "As", "B", "As", "B", "As", "B", "As", "B", "As", "B", "As", "B", "As", "B", "As", "B", "As", "B", "As", "B", "As", "B", "As", "B", "As", "B", "As", "B", "As", "B", "As", "B", "As", "B", "As", "B", "As", "B", "As", "B", "As", "B", "As", "B", "As", "B", "B", "As", "As", "B", "B", "As", "As", "As", "As", "B", "B", "As", "As", "B", "B", "B", "B", "As", "B", "As", "B", "As", "As", "As", "As", "B", "B", "As", "As", "B", "Hf", "Hf", "Hf", "Hf", "Hf", "Hf", "Rh", "Rh", "Rh", "Rh", "Rh", "Rh", "Hf", "Hf", "Hf", "Hf", "Hf", "Hf", "Rh", "Rh", "Rh", "Rh", "Rh", "Rh", "Hf", "Hf", "Hf", "Hf", "Hf", "Hf", "Rh", "Rh", "Rh", "Rh", "Rh", "Rh"], "cartesian_positions_angstrom": [[1.615, 8.305, -15.416], [1.615, 5.1, -15.363], [4.971, 8.255, -15.469], [4.976, 5.035, -15.418], [5.016, 1.894, -15.343], [1.663, 1.916, -15.118], [6.599, 6.706, -13.868], [6.637, 3.493, -13.873], [6.624, 0.279, -13.908], [3.471, 0.282, -13.876], [3.528, 3.376, -13.678], [3.54, 6.568, -13.73], [1.634, 8.299, -12.383], [1.699, 4.981, -12.294], [5.028, 8.287, -12.204], [5.207, 5.074, -12.087], [6.722, 0.365, -11.717], [0.215, 6.527, -11.28], [5.034, 1.962, -11.441], [1.649, 1.944, -11.429], [3.309, 9.509, -10.61], [5.535, 6.883, -10.342], [3.346, 3.936, -10.356], [0.029, 3.727, -10.323], [3.086, 6.791, -10.265], [0.113, 8.486, -10.161], [5.084, 1.23, -8.557], [1.671, 1.267, -8.541], [0.011, 4.694, -8.466], [5.161, 5.985, -8.443], [3.372, 4.825, -8.453], [3.358, 0.054, -8.451], [0.013, 0.051, -8.37], [1.614, 5.961, -8.318], [3.376, 8.361, -6.809], [5.08, 2.374, -6.801], [1.686, 2.406, -6.799], [3.397, 3.586, -6.79], [5.092, 7.198, -6.76], [6.757, 3.561, -6.762], [6.775, 8.389, -6.737], [1.678, 7.176, -6.687], [-0.002, 0.018, -5.066], [5.076, 5.981, -5.077], [-0.005, 4.782, -5.077], [5.067, 1.197, -5.089], [3.385, -0.008, -5.096], [1.691, 5.973, -5.04], [3.388, 4.78, -5.084], [1.7, 1.204, -5.094], [1.692, 2.393, -3.384], [0.0, 8.376, -3.384], [1.692, 7.18, -3.384], [0.0, 3.59, -3.384], [5.077, 2.393, -3.384], [3.384, 8.376, -3.384], [5.077, 7.18, -3.384], [3.384, 3.59, -3.384], [3.384, 4.786, -1.692], [1.692, 1.197, -1.692], [3.384, 0.0, -1.692], [1.692, 5.983, -1.692], [0.0, 4.786, -1.692], [5.077, 1.197, -1.692], [0.0, 0.0, -1.692], [5.077, 5.983, -1.692], [5.077, 7.18, 0.0], [3.384, 3.59, 0.0], [5.077, 2.393, 0.0], [3.384, 8.376, 0.0], [1.692, 7.18, 0.0], [0.0, 3.59, 0.0], [1.692, 2.393, 0.0], [0.0, 8.376, 0.0], [0.0, 0.0, 1.692], [5.077, 5.983, 1.692], [0.0, 4.786, 1.692], [5.077, 1.197, 1.692], [3.384, 0.0, 1.692], [1.692, 5.983, 1.692], [3.384, 4.786, 1.692], [1.692, 1.197, 1.692], [1.692, 2.393, 3.384], [0.0, 8.376, 3.384], [1.692, 7.18, 3.384], [0.0, 3.59, 3.384], [5.077, 2.393, 3.384], [3.384, 8.376, 3.384], [5.077, 7.18, 3.384], [3.384, 3.59, 3.384], [3.385, 4.786, 5.074], [1.693, 1.196, 5.081], [3.385, 0.001, 5.086], [1.693, 5.985, 5.069], [0.001, 4.786, 5.074], [5.078, 1.196, 5.079], [0.001, 0.0, 5.087], [5.077, 5.986, 5.07], [1.695, 7.186, 6.747], [5.078, 7.188, 6.75], [3.385, 3.58, 6.763], [6.771, 3.58, 6.764], [1.693, 2.381, 6.779], [5.078, 2.38, 6.775], [6.772, 8.381, 6.794], [3.385, 8.383, 6.793], [5.078, 5.995, 8.42], [1.694, 6.005, 8.424], [3.384, 4.8, 8.432], [6.773, 4.803, 8.432], [5.079, 1.17, 8.47], [1.692, 1.182, 8.484], [3.381, 9.56, 8.527], [6.774, 9.559, 8.526], [5.078, 7.235, 10.056], [1.695, 7.234, 10.074], [3.395, 3.568, 10.107], [5.081, 2.381, 10.116], [6.761, 3.576, 10.109], [1.689, 2.389, 10.151], [-0.002, 8.42, 10.299], [3.389, 8.423, 10.301], [1.701, 5.928, 11.634], [5.084, 5.992, 11.66], [3.403, 4.691, 11.819], [6.765, 4.703, 11.832], [5.072, 1.533, 12.018], [1.676, 1.511, 12.052], [5.086, 7.553, 13.183], [3.45, 9.266, 13.202], [6.712, 9.263, 13.178], [6.724, 2.959, 13.637], [3.378, 2.907, 13.638], [3.336, 6.009, 13.766], [0.112, 6.071, 13.766], [1.786, 7.751, 15.218], [4.963, 1.204, 15.348], [1.786, 1.255, 15.386], [4.959, 4.359, 15.455], [1.752, 4.413, 15.432], [4.996, 7.538, 15.436], [3.353, 9.198, 16.864], [-0.029, 9.193, 16.683], [3.364, 2.788, 16.989], [6.746, 2.786, 16.866], [3.342, 6.033, 17.012], [-0.032, 6.005, 16.899], [1.462, 1.167, 18.538], [1.394, 7.636, 18.496], [1.5, 4.373, 18.575], [5.207, 1.201, 18.501], [5.142, 7.638, 18.492], [5.199, 4.391, 18.505], [6.72, 9.196, 20.199], [6.684, 6.015, 20.161], [6.696, 2.801, 20.195], [3.334, 9.192, 20.005], [3.284, 6.014, 20.043], [3.308, 2.788, 20.046], [1.874, 1.163, 21.738], [1.867, 7.652, 21.747], [1.754, 4.376, 21.726], [4.879, 1.186, 21.687], [4.905, 7.631, 21.631], [4.807, 4.402, 21.613]]}}, {"contact_face": "(110)", "contact_strains_percent": [4.0, 4.0], "area_angstrom2": 48.6, "formula": "As39B33Hf19Rh21", "electron_barrier_eV": 1.5, "hole_barrier_eV": 0.27, "interface_energy_J_per_m2": 0.58, "k_mesh": [4, 4, 1], "largest_force_eV_per_angstrom": 0.084, "relaxation_settled": true, "thickest_mixed_layer_angstrom": 0.0, "contact_atoms": 40, "contact_atoms_over_3.6_angstrom_from_the_semiconductors": 26, "structure_from_the_learned_potential": {"lattice_angstrom": [[3.384, 4.786, 0.0], [-6.769, 4.786, 0.0], [2.263, -1.612, 35.692]], "species": ["Rh", "Hf", "Rh", "Rh", "Hf", "Hf", "Rh", "Rh", "Hf", "Rh", "Hf", "As", "As", "As", "As", "B", "B", "As", "B", "As", "B", "As", "As", "B", "As", "B", "B", "As", "B", "As", "B", "As", "B", "As", "B", "As", "B", "As", "B", "As", "B", "As", "B", "As", "B", "As", "B", "As", "B", "As", "B", "As", "B", "As", "B", "As", "B", "As", "B", "As", "B", "As", "B", "As", "B", "As", "B", "As", "B", "As", "B", "As", "As", "B", "B", "As", "As", "B", "B", "As", "As", "As", "As", "Hf", "Rh", "Hf", "Rh", "Rh", "Hf", "Hf", "Rh", "Rh", "Hf", "Rh", "Hf", "Rh", "Hf", "Rh", "Hf", "Rh", "Hf", "Rh", "Hf", "Rh", "Hf", "Rh", "Hf", "Rh", "Hf", "Rh", "Hf", "Rh"], "cartesian_positions_angstrom": [[-4.928, 6.614, -13.655], [-0.954, 2.716, -13.685], [0.793, 5.178, -13.606], [-3.796, 3.485, -13.472], [-2.074, 5.978, -13.38], [-3.189, 9.023, -13.217], [-1.425, 4.238, -11.642], [-0.212, 1.509, -11.582], [-4.356, 6.239, -11.03], [-1.892, 7.174, -10.978], [0.602, 6.174, -10.932], [-3.68, 8.89, -10.357], [-3.406, 3.873, -10.247], [0.4, 3.551, -10.149], [-1.687, 6.01, -8.591], [0.048, 4.769, -8.423], [-0.033, 0.052, -8.411], [-5.061, 5.982, -8.399], [-3.358, 4.807, -8.392], [-1.692, 1.275, -8.41], [-1.678, 7.183, -6.827], [-3.383, 8.36, -6.796], [-3.378, 3.586, -6.754], [1.693, 2.403, -6.744], [-0.001, 3.588, -6.738], [-1.702, 2.42, -6.725], [-3.389, 4.79, -5.073], [-1.692, 5.988, -5.103], [0.006, -0.009, -5.088], [-5.078, 5.985, -5.067], [0.002, 4.796, -5.068], [-1.687, 1.196, -5.065], [-1.692, 7.18, -3.384], [-3.384, 3.59, -3.384], [-5.077, 7.18, -3.384], [-3.384, 8.376, -3.384], [-1.692, 2.393, -3.384], [0.0, 3.59, -3.384], [-3.384, 4.786, -1.692], [-1.692, 5.983, -1.692], [-6.769, 4.786, -1.692], [-5.077, 5.983, -1.692], [0.0, 4.786, -1.692], [-1.692, 1.197, -1.692], [-1.692, 7.18, 0.0], [-3.384, 3.59, 0.0], [1.692, 2.393, 0.0], [-3.384, 8.376, 0.0], [-1.692, 2.393, 0.0], [0.0, 3.59, 0.0], [-3.384, 4.786, 1.692], [-1.692, 5.983, 1.692], [0.0, 0.0, 1.692], [-5.077, 5.983, 1.692], [0.0, 4.786, 1.692], [1.692, 5.983, 1.692], [-1.692, 7.18, 3.384], [-3.384, 3.59, 3.384], [-5.077, 7.18, 3.384], [-3.384, 8.376, 3.384], [-1.692, 2.393, 3.384], [0.0, 3.59, 3.384], [-3.387, 4.794, 5.068], [-1.69, 5.98, 5.064], [-0.007, 0.001, 5.074], [-5.081, 5.987, 5.103], [0.002, 4.775, 5.089], [-1.697, 1.197, 5.067], [-1.708, 7.2, 6.725], [-3.393, 3.584, 6.736], [-1.698, 2.399, 6.746], [-3.384, 8.366, 6.753], [-0.005, 3.571, 6.796], [1.699, 2.392, 6.829], [0.017, 0.012, 8.389], [-1.684, 1.189, 8.399], [-1.702, 6.055, 8.41], [-0.041, 4.835, 8.412], [-3.347, 4.763, 8.424], [-5.082, 6.001, 8.592], [-2.996, 3.541, 10.152], [-3.426, 8.659, 10.248], [-0.3, 4.102, 10.358], [-2.798, 6.172, 10.929], [1.476, 2.379, 10.98], [-0.989, 1.453, 11.032], [-0.233, 6.292, 11.593], [-4.827, 4.226, 11.642], [0.188, 4.225, 13.21], [-5.463, 5.965, 13.383], [-3.806, 8.24, 13.475], [-2.614, 5.185, 13.605], [-0.987, 7.51, 13.698], [-1.553, 1.813, 13.651], [2.416, 5.026, 15.617], [-4.986, 4.478, 15.732], [-2.03, 3.503, 15.629], [0.715, 2.702, 15.65], [-3.289, 6.684, 15.674], [-0.35, 5.666, 15.647], [0.149, 4.272, 17.853], [-3.791, 8.282, 17.877], [-0.948, 7.456, 17.731], [-1.56, 1.841, 17.812], [-5.492, 5.884, 17.961], [-2.658, 5.067, 17.85], [-2.113, 3.425, 20.067], [0.666, 2.849, 20.024], [-3.133, 6.691, 20.036], [-0.412, 5.918, 20.049], [2.374, 5.091, 20.058], [-4.843, 4.059, 19.992]]}, "structure_relaxed_in_r2scan": {"lattice_angstrom": [[3.384, 4.786, 0.0], [-6.769, 4.786, 0.0], [2.28, -1.681, 35.74]], "species": ["Rh", "Hf", "Rh", "Rh", "Hf", "Hf", "Rh", "Rh", "Hf", "Rh", "Hf", "As", "As", "As", "As", "B", "B", "As", "B", "As", "B", "As", "As", "B", "As", "B", "B", "As", "B", "As", "B", "As", "B", "As", "B", "As", "B", "As", "B", "As", "B", "As", "B", "As", "B", "As", "B", "As", "B", "As", "B", "As", "B", "As", "B", "As", "B", "As", "B", "As", "B", "As", "B", "As", "B", "As", "B", "As", "B", "As", "B", "As", "As", "B", "B", "As", "As", "B", "B", "As", "As", "As", "As", "Hf", "Rh", "Hf", "Rh", "Rh", "Hf", "Hf", "Rh", "Rh", "Hf", "Rh", "Hf", "Rh", "Hf", "Rh", "Hf", "Rh", "Hf", "Rh", "Hf", "Rh", "Hf", "Rh", "Hf", "Rh", "Hf", "Rh", "Hf", "Rh"], "cartesian_positions_angstrom": [[-4.977, 6.821, -13.685], [-0.961, 2.896, -13.66], [0.759, 5.322, -13.618], [-3.87, 3.602, -13.496], [-2.111, 6.12, -13.394], [-3.27, 9.129, -13.236], [-1.474, 4.366, -11.647], [-0.312, 1.623, -11.602], [-4.403, 6.304, -11.079], [-1.942, 7.201, -10.971], [0.55, 6.23, -10.917], [-3.668, 8.969, -10.39], [-3.459, 3.934, -10.255], [0.394, 3.595, -10.164], [-1.691, 6.007, -8.574], [0.044, 4.768, -8.424], [-0.028, 0.081, -8.424], [-5.055, 6.005, -8.415], [-3.364, 4.81, -8.377], [-1.705, 1.276, -8.397], [-1.675, 7.184, -6.814], [-3.379, 8.371, -6.802], [-3.376, 3.589, -6.741], [1.69, 2.415, -6.744], [-0.007, 3.594, -6.733], [-1.704, 2.417, -6.706], [-3.39, 4.793, -5.066], [-1.694, 5.989, -5.099], [0.007, -0.008, -5.086], [-5.078, 5.989, -5.071], [-0.002, 4.798, -5.062], [-1.686, 1.191, -5.06], [-1.692, 7.18, -3.384], [-3.384, 3.59, -3.384], [-5.077, 7.18, -3.384], [-3.384, 8.376, -3.384], [-1.692, 2.393, -3.384], [0.0, 3.59, -3.384], [-3.384, 4.786, -1.692], [-1.692, 5.983, -1.692], [-6.769, 4.786, -1.692], [-5.077, 5.983, -1.692], [0.0, 4.786, -1.692], [-1.692, 1.197, -1.692], [-1.692, 7.18, 0.0], [-3.384, 3.59, 0.0], [1.692, 2.393, 0.0], [-3.384, 8.376, 0.0], [-1.692, 2.393, 0.0], [0.0, 3.59, 0.0], [-3.384, 4.786, 1.692], [-1.692, 5.983, 1.692], [0.0, 0.0, 1.692], [-5.077, 5.983, 1.692], [0.0, 4.786, 1.692], [1.692, 5.983, 1.692], [-1.692, 7.18, 3.384], [-3.384, 3.59, 3.384], [-5.077, 7.18, 3.384], [-3.384, 8.376, 3.384], [-1.692, 2.393, 3.384], [0.0, 3.59, 3.384], [-3.385, 4.794, 5.064], [-1.686, 5.975, 5.058], [-0.002, 0.004, 5.068], [-5.075, 5.987, 5.099], [0.007, 4.776, 5.086], [-1.691, 1.199, 5.07], [-1.702, 7.198, 6.706], [-3.388, 3.588, 6.734], [-1.692, 2.407, 6.745], [-3.375, 8.369, 6.742], [0.008, 3.577, 6.8], [1.712, 2.389, 6.818], [0.024, 0.013, 8.382], [-1.668, 1.207, 8.414], [-1.698, 6.052, 8.392], [-0.025, 4.855, 8.423], [-3.337, 4.756, 8.428], [-5.072, 5.999, 8.58], [-2.992, 3.563, 10.159], [-3.448, 8.694, 10.256], [-0.286, 4.166, 10.388], [-2.842, 6.199, 10.892], [1.44, 2.405, 10.989], [-1.019, 1.491, 11.075], [-0.319, 6.381, 11.609], [-4.849, 4.33, 11.645], [0.123, 4.294, 13.223], [-5.486, 6.072, 13.399], [-3.85, 8.321, 13.496], [-2.619, 5.254, 13.614], [-0.985, 7.641, 13.668], [-1.593, 1.988, 13.676], [2.378, 5.107, 15.574], [-4.967, 4.605, 15.746], [-2.043, 3.604, 15.662], [0.664, 2.78, 15.73], [-3.284, 6.778, 15.647], [-0.435, 5.849, 15.72], [0.136, 4.385, 17.876], [-3.798, 8.354, 17.853], [-0.974, 7.565, 17.789], [-1.585, 1.894, 17.862], [-5.523, 5.984, 17.936], [-2.696, 5.134, 17.89], [-2.139, 3.488, 20.145], [0.703, 2.958, 20.009], [-3.158, 6.788, 20.057], [-0.463, 5.98, 20.022], [2.374, 5.181, 20.117], [-4.917, 4.234, 19.992]]}}], "notes_on_the_results": {"notes": ["in cells 1 and 3 the two interfaces together are rich in the semiconductor's anions, as the search could choose among a face's endings and add atoms; a real contact with fewer to draw on could have another barrier", "at hole barriers under 0.23 eV the Fermi level is inside r²SCAN's own valence band, whose holes may hold the barrier up", "the search could add or remove atoms at the chemical potentials given, as if from a reservoir, and the interface energy includes what that gained; had the two crystals been their only source, with pure elements left over, the same cells would give 0.87 J/m², or less if those elements reacted in turn"]}, "run_times": ["structure search with the learned potential PET-MAD, 3 runs (80 to 165 atoms): 237 to 599 s each on 16 vCPUs (AMD EPYC, Intel Xeon).", "r²SCAN relaxation in our DFT code, 3 runs (80 to 165 atoms): 75 to 655 s each on 16 vCPUs (AMD EPYC).", "r²SCAN single point in our DFT code (80 atoms): 400 s on 16 vCPUs (AMD EPYC).", "r²SCAN single point in our DFT code, 2 runs (112 to 165 atoms): 121 to 299 s each on 16 vCPUs (AMD EPYC)."]}